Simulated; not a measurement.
{"formula": "LaInGe", "space_group": "P3m1", "property": "plasma frequency and Fermi velocity", "method": {"name": "r²SCAN", "program": "The DFT code and BoltzTraP2 26.3.1", "known_error": "In our tests on 28 metals, its plasma frequencies missed the measured ones by 13% in the median and were mostly too high, most of all in the magnets Fe and FeSn, at 1.7 and 2.6 times the measured."}, "notes": ["BoltzTraP2 interpolated the bands from 5438 irreducible k-points. The sums over the Fermi surface are at 300 K, without spin–orbit coupling. The plasma frequency is Drude's, unscreened. All electrons are taken to have one mean free path λ, which isn't calculated. Correlations that make electrons heavier are left out."], "structure": {"cell": {"a": 4.43, "c": 4.815}, "sites": [["La", "1a", 0, 0, 0], ["In", "1b", "1/3", "2/3", 0.4332], ["Ge", "1c", "2/3", "1/3", 0.6355]], "relaxed_in": "r²SCAN", "starting_structure": "a calculated one from the Alexandria database"}, "values": {"plasma_frequency_eV": 1.9, "rms_fermi_velocity_1e5_m_per_s": 4.94, "resistivity_times_mean_free_path_1e-16_ohm_m2": 73.9, "lowest_plasma_frequency_eV": 1.72, "highest_plasma_frequency_eV": 1.98, "resistivity_times_mean_free_path_along_best_axis_1e-16_ohm_m2": 71.7, "resistivity_times_mean_free_path_along_worst_axis_1e-16_ohm_m2": 78.7}, "ground_state": {"method": "r²SCAN", "program": "dft", "energy_above_hull_meV_per_atom": 19, "magnetic_order": "none"}, "notes_on_the_results": {"notes": ["The plasma frequency is 1.98 eV in the ab plane and 1.72 along c, with a root mean square of 1.90. On their own k-mesh, these sums have 0.15 states per eV and atom at the Fermi level.", "The resistivity times λ is 71.7 × 10⁻¹⁶ Ω m² in the ab plane and 78.7 along c, with a harmonic mean of 73.9."]}, "run_times": {"this_property": ["r²SCAN single point with band energies, 7 runs (3 atoms, 600 k-points): from 10 s (bands at 120 k-points) to 44 s (bands at 760 k-points) on 4 vCPUs, summing to 2.7 min.", "r²SCAN single point with band energies, 3 runs (3 atoms, 600 k-points): from 15 s (bands at 2,100 k-points) to 35 s (bands at 2,719 k-points) on 16 vCPUs (Intel Xeon), summing to 69 s.", "BoltzTraP2, band interpolation and Boltzmann transport, 4 runs (3 atoms, 3 bands): from 3 s (120 irreducible k-points) to 24 s (2,100 irreducible k-points) on 4 vCPUs (Intel Xeon), summing to 36 s.", "BoltzTraP2, band interpolation and Boltzmann transport (3 atoms, 3 bands, 5,438 irreducible k-points): 1.8 min on 32 vCPUs (AMD EPYC).", "Together these used 90 vCPU-minutes."]}}